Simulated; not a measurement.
{"formula": "V3AuN", "space_group": "Pm-3m", "property": "Bader charges", "method": {"name": "r²SCAN, with Bader's analysis of the density", "program": "our DFT code", "known_error": "In our tests on over 100 crystals, our DFT code's and VASP's mean charges of an element differed by 0.01 e in the median, and by about 0.3 e at most, in perchlorates, where our DFT code's match a calculation with all the electrons."}, "notes": ["A Bader charge is not an oxidation state: in a salt it's usually smaller, and in an alloy it also counts how the atoms share the space.", "Our own script averages the atoms' charges, and gives any maximum of the density on a bond between two like atoms of a non-metal or metalloid to those atoms.", "Electrons between the atoms, as in an electride, count as an atom's unless the density has a maximum there.", "The values leave out spin–orbit coupling.", "The remaining notes are on the crystal's structure and ground state.", "r²SCAN can give a metal moments that are too large, or that the real one lacks, and can choose the wrong order."], "caution": "The crystal's structure or ground state is in some doubt; see the notes after the results.", "structure": {"cell": {"a": 3.994}, "sites": [["V", "3c", 0, 0.5, 0.5], ["Au", "1a", 0, 0, 0], ["N", "1b", 0.5, 0.5, 0.5]], "relaxed_in": "r²SCAN", "starting_structure": "a calculated one from the Alexandria database"}, "values": {"mean_charges_e": {"V": 1.22, "Au": -1.78, "N": -1.88}, "mean_basin_volumes_Å3": {"V": 10.0, "Au": 23.8, "N": 10.0}}, "ground_state": {"method": "r²SCAN", "program": "our DFT code", "energy_above_hull_meV_per_atom": 0, "magnetic_order": "antiferromagnetic"}, "notes_on_the_results": {"notes": ["The remaining notes are on the crystal's structure and ground state.", "In its magnetic order, a distortion strains the crystal by up to 1.4%, which is averaged out in the structure that is given."]}, "run_times": {"this_property": ["Our DFT code, r²SCAN single point with Bader charges (10 atoms, 9×9×9 k-mesh, spin-polarised): 26 s on 16 vCPUs (AMD EPYC)."]}}